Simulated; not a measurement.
{"formula": "NaNp2F8", "space_group": "P-1", "property": "orbital make-up of the electronic states", "method": {"name": "r²SCAN+U (U = 1 eV on Np), with Löwdin's projections of the states", "program": "dft", "known_error": "We haven't tested it with a U on an f shell, and without a U another choice of orbitals often changes a share by 10 to 60% of itself, and typically moves a centre by 0.1 eV, or by 0.3 for an early metal's d and 0.7 for a metal's p."}, "notes": ["The DFT code projects the states on free atoms' orbitals, made orthogonal by Löwdin's method, and our own script averages over energy, so counts and shares are approximate.", "A shell's centre is the mean energy of the middle 80% of its filled states, over all its element's atoms, and its marks are the means around their 10% and 90% points. Its count includes its share of the bonds, so a formally empty shell has one too.", "What a shell has below the lowest energy that is counted, as in the 2s bands of N, O and F, is left out, so its count can be short.", "Energies are from the Fermi level, and states are counted down to −12 eV. A shell may have gaps between its marks, so its centre is a mean and needn't be a level. Weight in a distant band can pull a mark far out, and the centre too.", "The U lowers the filled states of the shell that it acts on and raises the empty ones, so these figures depend on its size.", "In reality the 5f states of Np are much changed by spin–orbit coupling and by correlation, which are left out, so their figures are only a rough guide.", "Densities of states are of both spins, and are converged to about 5%, except beside narrow peaks and in dips. Those at the Fermi level are averaged over about 0.1 eV, so beside a steep edge they take in its tail.", "The rest of the states lies in shells that aren't named, such as most elements' outer s, or in no orbital, as between the atoms. Most metals' empty p shells aren't projected on, so their neighbours' counts and shares take in part of that weight.", "The d shell of Np is wide enough to take in part of the neighbours' states, so its weight in the filled states and at the Fermi level can be too high.", "The remaining notes are on the crystal's structure and ground state.", "The ground state's moments on neptunium are the spins alone, without the orbital moments that spin–orbit coupling brings. The real moments on neptunium, and their order, may be quite different, or they may vanish.", "r²SCAN+U can choose the wrong magnetic order, or give one to a crystal that really has none."], "caution": "The crystal's structure or ground state is in some doubt; see the notes after the results.", "structure": {"cell": {"a": 4.124, "b": 6.486, "c": 6.637, "alpha": 67.78, "beta": 72.36, "gamma": 77.01}, "sites": [["Na", "1a", 0, 0, 0], ["Np", "2i", 0.4076, 0.3223, 0.3217], ["F", "2i", 0.0037, 0.2007, 0.2258], ["F", "2i", 0.1938, 0.5084, 0.6028], ["F", "2i", 0.3872, 0.6753, 0.0624], ["F", "2i", 0.4469, 0.0657, 0.6665]], "relaxed_in": "r²SCAN+U (U = 1 eV on Np)", "starting_structure": "a calculated one from the Alexandria database"}, "values": {"filled_shells": {"Np 6d": {"electrons_per_atom": 1.0, "centre_eV": -6.3, "lower_mark_eV": -7.1, "upper_mark_eV": -5.0}, "Np 5f": {"electrons_per_atom": 3.8, "centre_eV": -1.29, "lower_mark_eV": -4.2, "upper_mark_eV": -0.4}, "F 2p": {"electrons_per_atom": 5.5, "centre_eV": -5.32, "lower_mark_eV": -6.7, "upper_mark_eV": -4.3}}, "states_at_the_fermi_level_per_eV_per_atom": 0.71, "mean_states_per_eV_per_atom_in_ranges_from_the_fermi_level": {"−1.5 to 0 eV": 0.42, "−0.3 to 0 eV": 0.31, "0 to 0.3 eV": 0.3, "0 to 1.5 eV": 0.06}, "shares_at_the_fermi_level_percent": {"Np 5f": 93, "F 2p": 5, "Np 6d": 1, "the rest": 1}, "states_at_the_fermi_level_per_eV_per_atom_of_its_element": {"Np 6d": 0.021, "Np 5f": 3.67, "F 2p": 0.054}}, "ground_state": {"method": "r²SCAN+U", "program": "dft", "energy_above_hull_meV_per_atom": 40, "magnetic_order": "ferromagnetic", "kind_of_order_is_decided_in_this_method": false}, "notes_on_the_results": {"notes": ["Within 1.5 eV of the Fermi level the density of states, per eV and atom and averaged over about 0.1 eV, is highest (1.91) at −1.15 eV. It stays above half of that from −1.28 to −1.02 eV. Within 1.5 eV of the Fermi level it is lowest (0.000) at +0.95 eV.", "The remaining notes are on the crystal's structure and ground state.", "The crystal's relaxation began in space group C2/m with 11 atoms in the primitive cell, and didn't keep that symmetry.", "The magnetic order is undecided, since the lowest states are too close to rank with confidence.", "The electrons with a U may settle in several states, and this is the lowest that a search found in this cell. An order of f orbitals can distort a crystal far more here than it really does.", "The ground state's Fermi level lies about 0.1 eV above a gap of about 0.8 eV, with 1 electron between them for every 11 atoms, and about 0.1 eV below a gap of about 1.6 eV, with 1 hole between them for every 11 atoms.", "The crystal comes out as a metal with its U, which suits insulators: a U favours moments, and an order of charges or orbitals that would open a gap can be missed."]}, "run_times": {"this_property": ["r²SCAN+U single point with density of states (11 atoms, 324 k-points, 2,057-point k-mesh for the density of states, spin-polarised): 4.2 min on 16 vCPUs (Intel Xeon)."]}}